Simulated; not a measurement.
{"formula": "NbO2", "space_group": "I4_1/a", "property": "the elastic constants, and the bulk, shear and Young's moduli, in a hybrid", "method": {"name": "small strains in a hybrid, starting from the crystal as relaxed in r²SCANh", "program": "dft", "run_in": "r²SCANh", "as_run": ["The DFT code strained the relaxed crystal in r²SCANh. Its stresses are corrected for a coarse k-mesh by runs of r²SCAN."], "in_general": "The crystal is strained slightly along each independent direction, in the hybrid that relaxed it and its own magnetic order. Each cell's atoms are relaxed on a coarse k-mesh, and r²SCAN's change of stress on a fine one corrects for that, except in a magnetic or correlated insulator, or where a strain nearly closes r²SCAN's gap. The moduli are Hill's means at 0 K. The DFT code relaxes the crystal and each strained cell's atoms, and gives the stresses. Our own scripts combine them and fit the constants."}, "notes": ["The DFT code strained the relaxed crystal in r²SCANh. Its stresses are corrected for a coarse k-mesh by runs of r²SCAN."], "values": {"bulk_modulus_in_GPa": 245, "shear_modulus_in_GPa": 98, "Young's_modulus_in_GPa": 259}, "structure": {"origin_choice": 2, "cell": {"a": 13.715, "c": 5.958}, "sites": [["Nb", "16f", 0.1142, 0.1248, 0.4734], ["Nb", "16f", 0.1251, 0.3851, 0.2203], ["O", "16f", 0.0127, 0.3744, -0.0075], ["O", "16f", 0.0254, 0.3754, 0.5015], ["O", "16f", 0.1251, 0.0242, 0.7496], ["O", "16f", 0.1248, 0.013, 0.2563]], "relaxed_in": "r²SCANh", "starting_structure": "a measured one from the Crystallography Open Database"}, "notes_on_the_results": {"notes": ["Elastic constants in GPa (atoms relaxed under strains of about 1%, x along a and y in the plane of a and b): C₁₁ = 427, C₁₂ = 114, C₁₃ = 179, C₃₃ = 408, C₄₄ = 95.0, C₆₆ = 58.9, C₁₆ = −0.2.", "A polycrystal, by Hill's mean: bulk modulus 245 GPa, shear modulus 97.7 GPa, Young's modulus 259 GPa, Poisson's ratio 0.32.", "Held at the hybrid's lattice and not its own, and with its atoms relaxed, r²SCAN gives a bulk modulus of 246 GPa and a shear modulus of 92.0 GPa."]}, "run_times": {"this_calculation": ["r²SCAN relaxation in a fixed cell for the elastic constants, 5 runs (48 atoms, 160 k-points): from 97 s (7 steps) to 7.1 min (8 steps) on 16 vCPUs, summing to 17 min.", "r²SCANh relaxation in a fixed cell for the elastic constants, 4 runs (48 atoms, 3 k-points): from 27 s (5 steps) to 52 s (7 steps) on 16 vCPUs, summing to 2.5 min.", "r²SCAN single point for the elastic constants, 4 runs (48 atoms, 3 k-points): 11 to 14 s each on 4 vCPUs (AMD EPYC), summing to 53 s.", "r²SCAN single point for the elastic constants, 4 runs (48 atoms, 160 k-points): 45 to 62 s each on 16 vCPUs (Intel Xeon), summing to 3.5 min.", "Together these used 6.2 vCPU-hours."]}}